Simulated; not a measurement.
{"formula": "CsNpOsO6", "space_group": "Imma", "property": "relaxed structure and formation energy", "method": {"name": "r²SCAN", "program": "dft", "known_error": "On compounds of Pa to Cm in our tests, with or without rVV10, it missed over 50 measured formation enthalpies by 0.07 to 0.08 eV per atom and 147 volumes by 2.2% on average."}, "notes": ["A learned potential took the relaxation's first steps, and DFT finished it. No distortion of lower symmetry was looked for, except any that an order of spins or orbitals brings, so the crystal may be unstable against one.", "The values with spin–orbit coupling rest on a further run, with no atom moved and the spins started along c. All the others leave it out. With Pa to Cm we haven't tested the coupling's effect on the formation energy against measurement, and it can differ much between functionals and between programs.", "The hull is built from a list of measured and predicted phases of these elements, in the same method. Most of those were relaxed by a learned potential and then loosely by DFT, which in a few left the potential's cell as it was.", "In our tests the cohesive energies of 22 transition metals missed by 0.4 eV per atom on average, and a compound carries its elements' errors in proportion.", "In our tests the cohesive energies of Th to Cm missed by up to 1 eV per atom.", "A label such as O1 counts that element's sites, in the structure's order.", "The formation energy is relative to bcc Cs, α-Np, hcp Os and O₂ molecules.", "Our list of phases has no other structure of this formula, so none was compared.", "A partly filled 5f shell has several states in r²SCAN, and a calculation can end in one that is up to 0.1 eV per atom above the lowest, with another gap and another ranking of the magnetic orders.", "The moments on neptunium are the spins alone, without the orbital moment, which opposes the spin and is usually as large or larger. The real moments on neptunium, and their order, may be quite different, or they may vanish.", "Neptunium has no stable isotope, so this crystal is radioactive.", "Its two gaps alone don't show whether spin–orbit coupling has inverted the bands.", "With spin–orbit coupling a gap in r²SCAN is usually too narrow, unless the bands are inverted, so it needn't be nearer the real one than the gap without.", "The magnetic orders were compared without spin–orbit coupling, which is strong on Os, and can change which is lowest.", "r²SCAN can choose the wrong magnetic order, or give one to a crystal that really has none."], "caution": "Some of these results are doubtful; see the notes after them.", "structure": {"cell": {"a": 7.284, "b": 7.768, "c": 10.551}, "sites": [["Cs", "4e", 0, 0.25, 0.6105], ["Np", "4a", 0, 0, 0], ["Os", "4c", 0.25, 0.25, 0.25], ["O", "4e", 0, 0.25, 0.2945], ["O", "4e", 0, 0.25, 0.9238], ["O", "16j", 0.2037, 0.0722, 0.1238]], "relaxed_in": "r²SCAN", "before_relaxation": {"source": "a calculated one from the Alexandria database", "space_group": "Imma", "cell": {"a": 7.317, "b": 7.846, "c": 10.71}, "sites": [["Cs", "4e", 0, 0.25, 0.6146], ["Np", "4a", 0, 0, 0], ["Os", "4c", 0.25, 0.25, 0.25], ["O", "4e", 0, 0.25, 0.2889], ["O", "4e", 0, 0.25, 0.9249], ["O", "16j", 0.2046, 0.0731, 0.1233]]}}, "values": {"formation_energy_eV_per_atom": -2.21, "energy_above_hull_meV_per_atom": 0, "cohesive_energy_eV_per_atom": 5.57, "band_gap_eV": 0.44, "gap_is_direct": false, "least_direct_gap_eV": 0.47, "density_g_per_cm3": 7.3, "volume_Å3_per_atom": 16.58, "magnetic_order": "antiferromagnetic", "kind_of_order_is_decided_in_this_method": true, "net_moment_μB_per_formula_unit": 0.0, "formation_energy_with_spin_orbit_eV_per_atom": -2.245, "band_gap_with_spin_orbit_eV": 0.29, "dimensions_of_bonding": 3, "is_polar": false, "nearest_neighbours_Å": {"Os–O": 1.88, "Np–O": 2.05, "Cs–O": 3.31}, "neighbours": {"Cs": "12 O at 3.31 to 3.66 Å [6 more O at 4.01 to 4.04 Å]", "Np": "6 O (4 at 2.05 and 2 at 2.10 Å) [NpO₆ octahedron]", "Os": "6 O (2 at 1.88 and 4 at 1.95 Å) [OsO₆ octahedron]", "O1": "2 Os at 1.88 Å (151° apart) and 1 Cs at 3.33 Å", "O2": "2 Np at 2.10 Å (135° apart) and 3 Cs (1 at 3.31 and 2 at 3.66 Å)", "O3": "1 Os at 1.95 Å, 1 Np at 2.05 Å and 2 Cs at 3.31 and 3.56 Å"}, "shortest_distances_of_other_pairs_Å": {"Os–Os": 3.64, "Np–Os": 3.75, "Np–Np": 3.88}, "lowest_mixture_of_other_formulas": [{"formula": "CsOs2O6", "space_group": "Fd-3m", "share_of_atoms": 0.5, "formation_energy_eV_per_atom": -1.361, "structure_is_from": "the Materials Project"}, {"formula": "Cs2Np2O7", "space_group": "Pbam", "share_of_atoms": 0.306, "formation_energy_eV_per_atom": -2.848, "structure_is_by_analogy": true}, {"formula": "Np2O5", "space_group": "C2/c", "share_of_atoms": 0.194, "formation_energy_eV_per_atom": -3.315, "structure_is_from": "the Materials Project"}], "energy_above_that_mixture_meV_per_atom": -15}, "notes_on_the_results": {"notes": ["Through its 6 O, Np shares corners with 2 Np (Np–O–Np 135°) and 4 Os. Through its 6 O, Os shares corners with 4 Np and 2 Os (Os–O–Os 151°). That count leaves out Cs.", "The relaxed crystal is itself among the listed phases, one from Alexandria.", "In its magnetic order, a distortion shifts atoms by up to 0.01 Å, which is averaged out in the structure that is given.", "The band gap is indirect, from the zone-boundary point k = (0.5, 0, 0.5) to the zone-boundary point k = (0, 0, 1). The least direct gap lies at the zone-boundary point k = (0.5, 0, 0.5). r²SCAN puts the filled 5f levels of neptunium too high and the empty ones too low, so the real gap may be much wider than r²SCAN's, as it was by 1.5 to 2 eV in our tests of three dioxides. Here k is in the reciprocal axes of the conventional cell."]}, "run_times": {"relaxation_and_ground_state": ["The learned potential PET-OMat, first guess at the structure, which DFT may not use (18 atoms): 7 s on 4 vCPUs (AMD EPYC).", "r²SCAN single point, 4 runs (18 atoms): from 39 s (5×5×5 k-mesh, light settings) to 97 s (45 k-points, spin-polarised) on 4 vCPUs (Intel Xeon), summing to 4.5 min.", "r²SCAN single point, 45 runs (spin-polarised): from 12 s to 5.1 min (both of those: 18 atoms, 5×5×5 k-mesh, light settings) on 16 vCPUs, summing to 70 min.", "r²SCAN relaxation, 10 runs (spin-polarised): from 1.8 min (18 atoms, 5×5×5 k-mesh, 5 steps) to 7.1 min (36 atoms, 36 k-points, 7 steps) on 16 vCPUs (Intel Xeon), summing to 36 min.", "r²SCAN single point with band energies, 4 runs (18 atoms, spin-polarised): from 54 s (48 k-points, bands at 16 k-points) to 2.7 min (144 k-points, bands at 247 k-points) on 16 vCPUs (Intel Xeon), summing to 7.5 min.", "r²SCAN+SOC single point with band energies, 2 runs (18 atoms, 48 k-points): 9.1 min (bands at 16 k-points) and 21 min (with a search for the band edges over many further k-points) on 16 vCPUs (Intel Xeon).", "Together these used 39 vCPU-hours."]}}